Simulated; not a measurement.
{"step": "Si–O + H₂O → Si–OH + H–O", "site": "one of the stack's own Si–O bonds", "place": "0.5 Å into the amorphous SiO₂ from interface 1, the upper (001) face of Si₀.₇₅Ge₀.₂₅ under SiO₂", "stack": "HfO₂/SiO₂ on Si₀.₇₅Ge₀.₂₅(001)", "series": ["the reactions of one bond (at Si96–O107, one of the stack's own Si–O bonds) in a stack of HfO₂/SiO₂ on Si₀.₇₅Ge₀.₂₅(001), by the reagent", "the step X–Y + H₂O → X–OH + H–Y (X and Y are the bond's own atoms), at the bonds of one interface in a stack of HfO₂/SiO₂ on Si₀.₇₅Ge₀.₂₅(001), at interface 1, the upper (001) face of Si₀.₇₅Ge₀.₂₅ under SiO₂"], "model": "The clean cell has 289 atoms and is 10.9 × 10.9 Å in the plane. It repeats 16 Å of Si₀.₇₅Ge₀.₂₅, 6 Å of amorphous SiO₂, 10 Å of amorphous HfO₂ and 6 Å of amorphous SiO₂, with no vacuum. The cell is a periodic stack of 16 Å of Si₀.₇₅Ge₀.₂₅(001), at Si's r²SCAN lattice in the plane, and 10 Å of amorphous HfO₂, of about 9.5 g/cm³, with 6 Å of amorphous SiO₂ between them on each side. The alloy is ordered, and its outermost plane on each face is all Si. The channel's two faces have 24 Si–O and 4 Si–H bonds, and 2 Si–Si between their own atoms. The film has just enough oxygen to close every shell. The learned potentials NEP89 and PET-MAD melted the film and cooled it over about 160 ps, with restraints that kept the faces' chosen bonds, the layers and a small dipole, and kept it from crystallising. It was chosen from several such quenches for a clean gap and a weak field in the channel, in r²SCAN, as HfO₂/SiO₂ on Si(001), whose elements were then changed. r²SCAN made and undid 12 defects in it, to let it settle, and relaxed its atoms and its period. A real interface has many local structures, and this is only one model.", "method": "Plane-wave PAW DFT in our DFT code, with waves that fade out about a cutoff of 510 eV and end at 561, the one k-point (¼, ¼, ¼) and 0.01 eV of Gaussian smearing. A model of springs sketched routes for this step, with its possible partners and the sides from which they meet. A learned potential followed those, and proposed 4 routes. The meta-GGA r²SCAN took a single point at each one's top, and relaxed the ends of each, with all atoms free in a fixed lattice. It ran a climbing-image nudged elastic band of five inner images on 3 of them, and the one with about the lowest top is given, with a preference for the named bonds and for low ends. The screened hybrid HSE06 then relaxed that route's ends and band again. The values in the double range-separated hybrid HISS are single points on HSE06's structures. The values in r²SCAN+rVV10 and the GGA RPBE are single points on r²SCAN's structures. The periodic images of each stage's fitted dipole are removed by this study's own model of layered dielectrics. Every functional's start, top and end were solved with a search for lower electronic states. This is one step at one site of one model, and another mechanism can be lower. The energies have no vibrations, tunnelling or temperature.", "known_errors": "Against 10 measured activation energies of H₂'s reaction with dangling bonds and of the H's loss, with zero-point terms, HSE06 was 0.35 eV off on average (16% of their size). That missed our marks, but beat predicting no change between like cases. The others' mean misses were: HISS 0.36 eV (17%), r²SCAN 0.39 eV (18%). At the Si and Ge of a channel, its barriers counted from H₂ in the gas were on average 0.33 eV too low (21%), and its energies to free an H atom 0.48 eV too high (18%). Some of the measured barriers count from H₂ dissolved in the oxide, which could move that first error by 0.1 eV (6%) either way. Those are all in Si, SiGe, SiC or SiO₂, and no other material's, passivant's or step's energy was checked. In 162 cases drawn at random, a wider search from another seed found a top over 0.1 eV lower in r²SCAN for 11, by up to 1.05 eV (65% of its barrier). In 124 cases, VASP's r²SCAN barrier on the same structures differed by 0.01 eV on average (0.9%).", "notes": ["In HSE06 the molecule starts bonded to Hf140, 1.46 eV under the separated parts, so the barrier from the start includes freeing it from there.", "In HSE06 an atom over 5 Å away moves by over 0.4 Å between the ends, so the energies may include a change in the stack itself.", "The two paths differ in whether O132–Hf285, O173–Hf208, Hf239–O273, Hf239–O286, O121–Hf239, O190–Hf230 and Hf245–O249 change, so some of the functionals' spread may come from that.", "HSE06's end relaxed to another structure than r²SCAN's, with an atom over 0.7 Å away, so their reaction energies and the barriers from there can't be compared."], "conventions": "The reaction energy is the end's less the start's. Each is this route's own local minimum, with the reactants or the products side by side, and their lowest form can lie well under it. Atoms keep their numbers in the clean stack, but for added ones and the site's own H, which follow those, and z runs across the layers. Each near atom is given in one periodic image, so a bond may cross the cell's edge. An IAO charge is an atom's charge in our DFT code's intrinsic atomic orbitals.", "bonds_in_HSE06": {"broken": ["Si96–O107", "O132–Hf285", "Hf140–O290", "O173–Hf208", "Hf239–O273", "Hf239–O286", "O290–H292"], "formed": ["Si96–O290", "O107–H292", "O121–Hf239", "O190–Hf230", "Hf245–O249"]}, "barrier_eV": {"HSE06": 2.71, "HISS": 2.84, "r²SCAN": 2.7, "r²SCAN+rVV10": 2.7, "RPBE": 2.71}, "reverse_barrier_eV": {"HSE06": 1.0, "HISS": 1.21, "r²SCAN": 0.68, "r²SCAN+rVV10": 0.69, "RPBE": 0.39}, "reaction_energy_eV": {"HSE06": 1.71, "HISS": 1.63, "r²SCAN": 2.02, "r²SCAN+rVV10": 2.01, "RPBE": 2.32}, "eV over the neutral site alone and H₂O in the gas": {"start": {"HSE06": -1.46, "HISS": -1.59, "r²SCAN": -1.64, "r²SCAN+rVV10": -1.84, "RPBE": -0.98}, "top": {"HSE06": 1.25, "HISS": 1.25, "r²SCAN": 1.06, "r²SCAN+rVV10": 0.85, "RPBE": 1.73}, "end": {"HSE06": 0.25, "HISS": 0.04, "r²SCAN": 0.38, "r²SCAN+rVV10": 0.16, "RPBE": 1.34}}, "agreement_of_the_functionals": "The hybrids' path and the others' join different structures, so their values can't be compared.", "paths": {"HSE06": {"distance_along_it_angstrom": [0.0, 3.44, 6.35, 9.44, 12.04, 14.62, 16.72], "uncorrected_energy_eV": [0.0, 1.32, 1.61, 1.52, 2.7, 1.94, 1.71], "lengths_angstrom": {"Si96–O107": [1.65, 1.66, 1.64, 1.65, 1.96, 3.15, 3.54], "Si96–O290": [4.84, 3.3, 2.94, 2.95, 1.82, 1.67, 1.64], "O107–H292": [4.17, 2.1, 3.14, 2.33, 1.22, 0.97, 0.97], "O121–Hf239": [3.11, 3.07, 3.09, 3.14, 3.04, 2.51, 2.48], "O132–Hf285": [2.34, 2.35, 2.35, 2.35, 2.37, 2.55, 3.08], "Hf140–O290": [2.18, 3.5, 4.36, 5.52, 5.16, 5.69, 5.59], "O173–Hf208": [2.3, 2.43, 2.48, 2.45, 2.47, 2.84, 2.91], "O190–Hf230": [3.13, 3.07, 3.09, 3.11, 3.09, 3.0, 2.61], "Hf239–O273": [2.45, 2.46, 2.47, 2.45, 2.48, 2.99, 3.11], "Hf239–O286": [2.7, 2.88, 2.85, 2.82, 2.89, 3.23, 3.4], "Hf245–O249": [2.97, 2.94, 2.95, 2.93, 2.84, 2.5, 2.33], "O290–H292": [0.99, 0.96, 0.97, 0.96, 1.15, 1.6, 1.65]}}, "r²SCAN": {"distance_along_it_angstrom": [0.0, 2.97, 5.9, 8.49, 10.95, 12.46, 14.43], "uncorrected_energy_eV": [0.0, 1.19, 1.64, 1.57, 2.69, 2.09, 2.01], "lengths_angstrom": {"Si96–O107": [1.65, 1.66, 1.64, 1.66, 1.96, 2.7, 2.9], "Si96–O290": [4.84, 3.54, 2.9, 2.94, 1.82, 1.68, 1.65], "O107–H292": [4.16, 2.22, 2.59, 2.29, 1.22, 0.98, 0.96], "Hf140–O290": [2.17, 3.12, 4.39, 5.52, 5.22, 5.71, 5.44], "O290–H292": [1.0, 0.97, 0.96, 0.96, 1.16, 1.6, 2.19]}}}, "hydrogen's_vibrations_in_r²SCAN": {"moving_atoms_with_all_others_held": ["H292"], "harmonic_modes_per_cm": {"start": [829, 1302, 2998], "top": ["659i", 1020, 1936], "end": [522, 837, 3729]}, "zero_point_energy_to_add_eV": {"barrier": {"H": -0.135, "D": -0.095}, "reverse_barrier": {"H": -0.132, "D": -0.093}, "reaction_energy": {"H": -0.003, "D": -0.002}}}, "rates": {"about": "Estimates as (kT/h) exp(−barrier/kT), with any zero-point term above, and with no entropy or tunnelling. They are for atoms that already lie as at that end, so the supply of a reactant isn't in them. A barrier under 0.15 eV has none, nor has a path with no top between its ends, or an end that is held or that lies over a dip. The isotope ratio is from the harmonic partition functions of the modes above. An error of 0.1 eV is a factor of 18 at 125 °C, and of 6 at 400 °C.", "forward at 125 °C": {"log10_per_second": {"HSE06": -19.7, "HISS": -21.3, "r²SCAN": -19.5, "r²SCAN+rVV10": -19.5, "RPBE": -19.7}, "rate_over_that_with_D_for_every_moving_H": 3.3}, "forward at 400 °C": {"log10_per_second": {"HSE06": -6.1, "HISS": -7.1, "r²SCAN": -6.1, "r²SCAN+rVV10": -6.1, "RPBE": -6.1}, "rate_over_that_with_D_for_every_moving_H": 2.1}, "reverse at 125 °C": {"log10_per_second": {"HSE06": 1.9, "HISS": -0.7, "r²SCAN": 6.0, "r²SCAN+rVV10": 5.9, "RPBE": 9.7}, "rate_over_that_with_D_for_every_moving_H": 3.6}, "reverse at 400 °C": {"log10_per_second": {"HSE06": 6.6, "HISS": 5.1, "r²SCAN": 9.0, "r²SCAN+rVV10": 9.0, "RPBE": 11.2}, "rate_over_that_with_D_for_every_moving_H": 2.4}}, "electrons_in_HSE06": {"gap of Si₀.₇₅Ge₀.₂₅, eV": 0.91, "start": {"iao_charges": {"O290": -0.69, "H291": 0.44, "H292": 0.4, "Si96": 1.09, "O107": -0.9}}, "top": {"iao_charges": {"O290": -0.73, "H291": 0.42, "H292": 0.41, "Si96": 1.13, "O107": -0.89}}, "end": {"iao_charges": {"O290": -0.82, "H291": 0.4, "H292": 0.4, "Si96": 1.08, "O107": -0.88}}}, "ends_in_HSE06": {"start": [{"atom": "O290", "bonds_angstrom": {"H291": 0.962, "H292": 0.994, "Hf140": 2.175}, "bond_angles_degrees": [110.2, 113.2, 113.5]}, {"atom": "H291", "bonds_angstrom": {"O290": 0.962}}, {"atom": "H292", "bonds_angstrom": {"O290": 0.994}}, {"atom": "Si96", "bonds_angstrom": {"O99": 1.631, "O107": 1.647, "Si88": 2.362, "Ge87": 2.445}, "bond_angles_degrees": [99.7, 103.4, 104.8, 107.6, 114.5, 124.8]}, {"atom": "O107", "bonds_angstrom": {"Si175": 1.633, "Si96": 1.647}, "bond_angles_degrees": [148.9]}], "end": [{"atom": "O290", "bonds_angstrom": {"H291": 0.972, "Si96": 1.641}, "bond_angles_degrees": [122.8]}, {"atom": "H291", "bonds_angstrom": {"O290": 0.972}}, {"atom": "H292", "bonds_angstrom": {"O107": 0.973}}, {"atom": "Si96", "bonds_angstrom": {"O99": 1.638, "O290": 1.641, "Ge87": 2.328, "Si88": 2.34}, "bond_angles_degrees": [104.1, 105.6, 106.2, 108.1, 115.6, 116.8]}, {"atom": "O107", "bonds_angstrom": {"H292": 0.973, "Si175": 1.606}, "bond_angles_degrees": [114.9]}]}, "near_atoms_in_HSE06_angstrom": {"start": {"H292": [-3.13, -1.86, 1.92], "O290": [-3.33, -0.89, 2.06], "O107": [0.29, -0.87, -0.26], "H291": [-2.99, -0.38, 1.31], "Si96": [-0.35, -1.11, -1.76], "Si175": [1.19, -1.43, 0.98], "O242": [0.41, -1.18, 2.4], "O100": [2.59, 1.31, -0.69], "O99": [-1.56, -2.18, -1.49], "O205": [2.62, -0.68, 0.98], "O201": [-1.94, 1.24, 2.78], "Si275": [3.57, 0.43, 0.29], "O129": [1.46, -3.01, 0.79], "Ge87": [-1.57, 0.57, -3.04], "H104": [-3.31, 1.88, -0.59], "Si88": [1.13, -2.1, -3.31], "Si89": [2.83, 2.12, -2.09], "Si269": [0.55, -0.96, 4.0], "Si95": [-2.77, -3.18, -1.93], "Si86": [1.16, 3.26, -3.32], "O169": [-2.68, -3.4, 2.07], "Hf140": [-2.68, -0.14, 3.99], "O252": [-0.82, -0.4, 4.77], "O106": [-3.49, -3.52, -0.5], "O139": [-2.28, -2.32, 4.3], "Si160": [-3.29, -4.33, 0.87], "O249": [0.66, -2.38, 4.83], "Si282": [-2.24, -3.79, 3.61], "Ge80": [-0.28, -3.47, -4.69], "Ge79": [-2.92, -0.76, -4.64], "O190": [-0.8, -4.45, 3.85], "O121": [2.43, 2.22, 5.13], "O286": [-3.28, 1.38, 5.34], "O173": [-4.45, -0.71, 4.81], "Hf230": [-1.07, -2.3, 6.12], "O236": [-4.77, -4.76, 1.4], "Hf208": [-4.16, 0.23, 6.89], "Hf245": [1.8, -2.92, 7.53], "Hf239": [5.42, 2.95, 5.57], "O132": [5.11, 5.09, 4.96], "O273": [-4.89, 2.27, 7.85], "Hf285": [4.11, -5.13, 6.97]}, "top, those over 0.1 Å from the start": {"H292": [0.0, 0.0, 0.0], "O290": [-0.72, 0.62, -0.65], "O107": [0.41, -1.15, -0.1], "H291": [-0.59, 1.53, -0.92], "Si96": [-0.55, -0.81, -1.78], "Si175": [1.36, -1.62, 1.11], "O242": [0.57, -1.34, 2.52], "O99": [-1.69, -1.93, -1.46], "O205": [2.73, -0.77, 1.03], "O201": [-1.84, 1.05, 2.78], "O129": [1.63, -3.18, 0.92], "Ge87": [-1.75, 0.58, -3.36], "H104": [-3.29, 1.91, -0.75], "Si88": [1.02, -1.95, -3.23], "Si269": [0.66, -1.05, 4.1], "Si95": [-2.78, -3.07, -1.9], "Hf140": [-2.55, -0.22, 4.1], "O252": [-0.71, -0.48, 4.87], "O249": [0.79, -2.45, 4.96], "Ge80": [-0.34, -3.37, -4.66], "Ge79": [-3.11, -0.78, -4.8], "O121": [2.54, 2.18, 5.14], "O286": [-3.12, 1.24, 5.38], "O173": [-4.4, -0.78, 4.68], "Hf230": [-1.0, -2.38, 6.16], "O236": [-4.68, -4.82, 1.4]}, "end, those over 0.1 Å from the start": {"H292": [-0.36, -0.66, 0.45], "O290": [-0.02, 0.08, -0.98], "O107": [-0.18, -1.2, 1.24], "H291": [0.84, 0.53, -0.97], "Si96": [-0.56, -0.79, -2.26], "Si175": [1.37, -1.56, 1.47], "O242": [1.57, -1.34, 3.05], "O100": [2.45, 1.33, -0.9], "O99": [-1.57, -1.93, -1.64], "O205": [2.45, -0.65, 0.7], "O201": [-1.74, 1.06, 2.79], "Si275": [3.44, 0.45, 0.09], "O129": [1.67, -3.08, 1.01], "Ge87": [-1.83, 0.72, -3.49], "H104": [-3.25, 1.91, -0.78], "Si88": [1.05, -1.98, -3.47], "Si89": [2.77, 2.22, -2.27], "Si269": [0.92, -1.03, 4.47], "Si95": [-2.72, -3.06, -1.96], "Si86": [1.07, 3.35, -3.44], "O169": [-2.52, -3.43, 2.12], "Hf140": [-2.56, -0.29, 3.99], "O252": [-0.69, -0.84, 4.64], "O106": [-3.23, -3.52, -0.49], "O139": [-2.48, -2.39, 4.45], "Si160": [-3.12, -4.33, 0.9], "O249": [1.06, -2.44, 5.34], "Ge80": [-0.34, -3.4, -4.8], "Ge79": [-3.13, -0.74, -4.88], "O190": [-0.71, -4.16, 4.13], "O121": [2.93, 2.25, 5.03], "O286": [-2.87, 1.02, 5.41], "O173": [-4.48, -0.75, 4.33], "Hf230": [-1.04, -2.47, 6.1], "O236": [-4.62, -4.78, 1.32], "Hf208": [-4.06, 0.23, 7.04], "Hf239": [5.28, 3.03, 5.25], "O132": [5.26, 4.95, 4.51], "O273": [-4.83, 2.09, 8.11], "Hf285": [4.17, -5.06, 7.25]}}, "other_routes_in_r²SCAN": ["Its top lies 0.03 eV under the given one's.", "Its top lies 0.00 eV over the given one's."], "run_times": ["r²SCAN relaxation in our DFT code (289 atoms): 197 s on 16 vCPUs (AMD EPYC).", "r²SCAN single point with a search for lower states in our DFT code, 4 runs (289 to 292 atoms): 241 to 490 s each on 32 vCPUs (AMD EPYC, Intel Xeon).", "sketches of the reaction's routes from a model of springs: 3 s on 2 vCPUs (AMD EPYC).", "searches for saddles and their ends with a learned potential, and not DFT (292 atoms): 159 s on one shared H100.", "r²SCAN single point in our DFT code, 4 runs (292 atoms): 76 to 212 s each on 16 vCPUs (AMD EPYC 9755, AMD EPYC 9R45, Intel Xeon).", "r²SCAN relaxation of a reaction's end in our DFT code, 8 runs (292 atoms): 244 to 581 s each on 16 vCPUs (AMD EPYC, AMD EPYC 9755, AMD EPYC 9R45, Intel Xeon).", "r²SCAN elastic band in our DFT code, 3 runs (292 atoms): 2,472 to 3,457 s each on 32 vCPUs (AMD EPYC 9755, Intel Xeon).", "HSE06 relaxation in our DFT code (289 atoms): 642 s on 32 vCPUs (AMD EPYC).", "HSE06 single point with a search for lower states in our DFT code (289 atoms): 87 s on one H200.", "HSE06 relaxation of a reaction's end in our DFT code, 2 runs (292 atoms): 33 to 84 s each on one H100.", "HSE06 elastic band in our DFT code (292 atoms): 320 s on one H100.", "HSE06 single point with a search for lower states in our DFT code, 3 runs (292 atoms): 80 to 82 s each on one H100.", "HISS single point with a search for lower states in our DFT code, 4 runs (289 to 292 atoms): 97 to 105 s each on one H100.", "RPBE single point with a search for lower states in our DFT code, 4 runs (289 to 292 atoms): 91 to 268 s each on 32 vCPUs (AMD EPYC, Intel Xeon).", "r²SCAN+rVV10 single point with a search for lower states in our DFT code, 4 runs (289 to 292 atoms): 119 to 559 s each on 32 vCPUs (AMD EPYC, Intel Xeon).", "r²SCAN displacements of hydrogen in our DFT code, 3 runs (292 atoms): 380 to 863 s each on 16 vCPUs (Intel Xeon)."]}